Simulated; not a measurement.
{"title": "H• breaking the Ge–Ge back bond of (*Ge)(*Si)(*SiH)GeH, on Si₀.₅Ge₀.₅(100)-(2×1), with one H on each dimer atom, at site 5", "sort": "a radical's attack on a back bond", "process": "chemical etching, by neutral molecules or atoms in a vacuum, with no ions, light or solvent", "equation": "(*Ge)(*Si)(*SiH)GeH + H(g) → (*Si)(*SiH)GeH₂ + *Ge•", "notation": "A star marks an atom that is bound to the rest of the solid, a dot a dangling bond, and (g) one molecule or atom in the gas.", "surface": "Si₀.₅Ge₀.₅(100)-(2×1), with one H on each dimer atom.", "molecules": ["H, hydrogen atom"], "series": [{"series": "A radical breaks one of a surface atom's bonds (the etchant: H; the surface: Si₀.₅Ge₀.₅(100)-(2×1), with one H on each dimer atom; the site: 5; the atom's end groups: H; the atom's bonds to the solid: 3; the atom that the radical attacks: the reacting one; the kind of bond: one to the solid)", "what_changes": "the bond", "here": "to *Ge (a back bond)"}, {"series": "A radical breaks one of a surface atom's bonds (the etchant: H; the atom's end groups: H; the atom's bonds to the solid: 3; the atom that the radical attacks: the reacting one; the kind of bond: one to the solid)", "what_changes": "the surface and its site, and where an atom has unlike bonds the one that breaks", "here": "Si₀.₅Ge₀.₅(100)-(2×1), with one H on each dimer atom; site 5; (*Ge)(*Si)(*SiH)GeH; bond to *Ge (a back bond)"}, {"series": "A radical breaks one of a surface atom's bonds (the etchant: H; the surface: Si₀.₅Ge₀.₅(100)-(2×1), with one H on each dimer atom; the site: 5; the atom's end groups at first: H; the atom that the radical attacks: the reacting one; the kind of bond: one to the solid; the earlier steps' gas: H₂)", "what_changes": "the number of earlier steps on that atom, and where an atom has unlike bonds the one that breaks", "here": "0, (*Ge)(*Si)(*SiH)GeH, bond to *Ge (a back bond)"}], "method": {"slab": "The slab was cut from the bulk crystal, with 7 atomic layers and an H-capped back. The lowest 2 layers and their H are held. For this record DFT relaxed all but the 32 held atoms of the slab's 80 (Ge₂₈Si₂₈H₂₄), in a periodic cell of 11.07 by 11.07 Å at 90° (1.22 nm²) that is 25 Å high. The cell's sides and the held atoms' places were set beforehand, with our DFT code, another plane-wave PAW code.", "dft": "Plane-wave PAW DFT in VASP 6.6.1, with a cutoff of 500 eV, a 2×2 mesh of k-points shifted from Γ by 0.5 and 0.5 of a step, Gaussian smearing of 0.01 eV and a dipole correction. Each gas is one molecule in a box, at the same cutoff. The PAW datasets are VASP's Ge_GW, Ge_d, H_GW and Si, whose projectors are applied in real space on slabs. Of an element's two, the one with the d shell as valence is for its atoms in the bonds that the search named, those that leave, those bound to N, O or F before the step, and a gas's. Structures were converged on r²SCAN+rVV10's own forces, to 0.03 eV/Å unless a doubt says otherwise, by our optimiser, in which a learned potential only chooses the next point. Each energy is then a single point from a fresh start, with its total moment held at a whole number. Where a closed shell on a slab had orbitals that polarise easily, or a narrow gap, a start with opposed moments was tried too, and a triplet if that won, if the gap was narrow or, in r²SCAN+rVV10, if one atom had filled and empty levels close together. A molecule with a small gap was tried at other total moments. Other methods began from r²SCAN+rVV10's moments, and on a slab kept an open shell's total. The lowest state is given, and that search can miss a lower one. The values in HSE06-D3(BJ), rev-vdW-DF2 and RPBE are such single points on r²SCAN+rVV10's structures, and not those methods' own minima or saddles. RPBE has no dispersion term, so can put a state that dispersion binds, as it does a large adsorbed molecule, far too high. Short launches in RPBE start each run, seed its spins, and print the charges of r²SCAN+rVV10's orbitals, which they then hold still. Their energies and forces, of which VASP can warn, aren't used. HSE06's exact exchange is on VASP's coarser grid (PRECFOCK = Fast), which by an estimate puts about 1% of such cases off by 0.02 to 0.05 eV, or over 10% of a small value.", "search": "Paths were searched with the potential PET-MAD (PET-MAD-S 1.6, learned from r²SCAN without spin), with D3(BJ) added. From 1 choice of reacting atoms it relaxed 80 poses with the bonds half made, tried to climb from 3 of them to saddles, and drove the bonds from 26 other starts, and found 0 paths. The lowest paths, if any, were then tried in DFT. A lower path, or another reaction altogether, may exist. Any barrier between the gas and the path's start wasn't searched for in DFT. Beside those counts, a second search from 23 new starts, with another learned potential, offered DFT no further path. Paths that begin after some other reaction were refused. That was so for 1 of the first search's tries, so another reaction may come first. The lowest product was also sought by a second search, from new starts. Products with no other broken bond were also sought from every side of the bond. The searches for paths gave DFT none of this step. In a further try DFT led the etchant to the bond along 5 open lines, which PET-MAD had helped to choose. On a line, one of the etchant's atoms was held near points 0.2 Å apart while the rest relaxed roughly, and was then let go. Saddles were sought freely from the humps of any line that ended as asked. Of 5 starts, 1 gave the step's new bonds with no other change, and 4 took the etchant to another atom or bond. The path that is given came from that try.", "clusters": "A value “on a cluster” is the slab's in HSE06-D3(BJ), plus the named method's less HSE06-D3(BJ)'s on H17Ge5Si4, which is cut from each structure around the reacting atoms, with H on its 12 cut bonds. A gas is its own cluster. Those runs are PySCF's, all-electron and scalar-relativistic (X2C), with density fitting and no counterpoise correction. The functionals are in x2c-TZVPPall with added diffuse functions, and the VV10 and rVV10 terms are evaluated on densities that were converged without them. Whatever the cluster leaves out, such as most of a molecule's binding by dispersion, stays the hybrid's. As a test of the cut, the change from r²SCAN+rVV10 to HSE06-D3(BJ) in the reaction energy differs by 0.01 eV between cluster and slab, or 1% of that value. In six steps of deposition, ωB97M-V's values on a cluster lay a mean 0.07 eV (6%) from its values on the whole slab in our DFT code, mostly binding more, and 0.19 eV (25%) for one adsorption.", "zero_point_terms": "They are harmonic, from the vibrations of 11 atoms at and around the reacting bonds, with all the others held. DFT's are from central differences of 0.03 Å, which soften the turning of an X–H, so that a free H₂'s or HF's reads up to about 200i cm⁻¹. "}, "known_errors": ["For five abstractions of H from silanes and germane by H or Br atoms in the gas, whose measured activation energies are 0.03 to 0.22 eV, r²SCAN+rVV10 and HSE06-D3(BJ) gave no barrier, and CCSD(T) on r²SCAN+rVV10's paths was 67% too low, so all missed our mark. The highest step of one atom's removal didn't predict the measured activation energies of eight whole etches of Si and SiO₂, and missed our mark. Three of those, all by halogens or their atoms, had a stage for which no path to a stable product was found, and the other five were off by 0.8 eV on average (about 80%). These checks, and any counts of repeated searches, are from calculations in our DFT code, another code. The quickest 26 of 28 steps that were searched afresh in both codes had the same sort of outcome, though in one a search found only a part of the path. Their r²SCAN+rVV10 barriers and other energies differed by a mean 0.018 eV (under 2%), and by at most 0.05 eV but for two reaction energies (0.13 and 0.28 eV), whose searches probably found different products. The other 2 weren't compared.", "In a random 44 steps with a whole barrier, a harder search from another seed moved that by a mean 0.04 eV (3%), and lowered no highest saddle by over 0.05 eV, but in two it found only a barrier 0.3 or 0.5 eV (5 or 48%) higher. Of eight with a partial or stray path, it lowered one by 1.05 eV (75% of those barriers' mean). Of 11 with no barrier, it gave a saddle in one. ", "Energies are electronic ones, extrapolated to no smearing, with no zero-point, thermal or entropy terms and no spin–orbit coupling. They hold for this slab and coverage, and the slab's size wasn't varied for this case."], "doubts": ["Semilocal DFT spreads an unpaired electron too widely, which usually lowers a radical's barriers, and can remove them.", "The alloy is one random arrangement, with each layer half Ge and every dimer Si–Ge, whereas Ge gathers at a real face."], "reacting_bonds": {"mechanism_searched": "The radical binds to the reacting Ge atom, and the bond parts. An attack on the bond's other atom is another step.", "site_and_mechanism": "directly", "bonds_to_form": ["Ge54–H81"], "bonds_to_break": ["Ge54–Ge46"]}, "outcome": "No barrier was found along this path. DFT followed it to the reacted state. It starts 0.07 eV below the reactants apart, with the gas's nearest atom 2.6 Å from one of the surface's. The etchant was led in along one line, and was let go 2.0 Å from the atom at which it was aimed. From any point to a later one the energy rose by no more than 0.01 eV. A free etchant may well be drawn to another atom first.", "values": [{"quantity": "barrier from the path's start to its end", "definition": "No saddle was found, in r²SCAN+rVV10. The other methods didn't test that.", "eV": {"r²SCAN+rVV10": 0.0}}, {"quantity": "reaction energy", "definition": "The energy of the path's end less that of the reactants apart. It's negative where the step releases energy. The product is the minimum in which this path ends, and may not be the lowest.", "eV": {"r²SCAN+rVV10": -0.96, "HSE06-D3(BJ)": -0.88, "rev-vdW-DF2": -1.07, "RPBE": -0.88, "ωB97M-V on a cluster": -0.97}, "agreement": "The slab's 3 methods with dispersion agree on the sign, and span 0.19 eV, or 20% of r²SCAN+rVV10's value. RPBE, without dispersion, has the same sign as r²SCAN+rVV10.", "zero_point_term_to_add_eV": {"r²SCAN+rVV10": 0.19}}], "notes": ["A separate search over sites and conformers found no product of this equation alone that lies more than 0.05 eV below this path's."], "states": {"about": "All of these are r²SCAN+rVV10's, unless a key names another method. An atom's number is its place in the cell, and a bonded neighbour is any atom within about 1.3 times the sum of the covalent radii, which at a saddle can be a mere contact. Energies count from the surface before the step, with any arriving gas far away. Stiff vibrations are the harmonic ones above 1300 cm⁻¹, of the atoms around the reacting bonds alone. An atom's moment is that within its Voronoi cell. A slab's gap and edges are those of the whole thin slab at its k-points, surface states and underside included, so they aren't the material's own. Those points omit Γ, so they can overstate even the slab's gap, and serve only to compare states. The dipole is the whole cell's, and is positive where its positive end is on top. Bader's charges are left out where their basins were doubtful, and on a slab with covalent bonds between like atoms, where their signs can mislead. Hirshfeld's are on another scale, and are usually several times smaller. ", "in_order": [{"state": "the surface before the step", "is": "a minimum", "lengths_Å": {"Ge54–Ge46": 2.44}, "stiff_vibrations_per_cm": [2058, 2155, 2160], "bonded_neighbours_Å": {"Ge46": "Si53 2.38, Ge38 2.44, Ge54 2.44, Ge33 2.46", "Ge54": "H78 1.54, Si43 2.40, Si55 2.46, Ge46 2.44"}, "hirshfeld_charges_e": {"Ge46": -0.01, "Ge54": 0.06}, "gap_eV": {"r²SCAN+rVV10": 1.68, "HSE06-D3(BJ)": 2.07}, "band_edges_from_the_vacuum_eV": {"r²SCAN+rVV10": {"highest_filled": -5.06, "lowest_empty": -3.38}, "HSE06-D3(BJ)": {"highest_filled": -5.26, "lowest_empty": -3.19}}, "dipole_e_Å": 0.01}, {"state": "the arriving gas", "is": "an atom of H", "bonded_neighbours_Å": {"H81": "none"}, "hirshfeld_charges_e": {"H81": 0.0}, "moments_muB": {"molecule": 1.0, "H81": 1.0}}, {"state": "the path's start", "is": "no minimum, but the outer end of the line along which the etchant was led", "energy_eV": -0.07, "lengths_Å": {"Ge54–H81": 3.53, "Ge54–Ge46": 2.44}}, {"state": "the path's end", "is": "a minimum", "energy_eV": -0.96, "lengths_Å": {"Ge54–H81": 1.55, "Ge54–Ge46": 3.33}, "stiff_vibrations_per_cm": [2007, 2082, 2151, 2160], "bonded_neighbours_Å": {"Ge46": "Si53 2.38, Ge38 2.42, Ge33 2.43", "Ge54": "H78 1.53, H81 1.55, Si55 2.43, Si43 2.44", "H81": "Ge54 1.55"}, "hirshfeld_charges_e": {"Ge46": 0.01, "Ge54": 0.1, "H81": -0.07}, "moments_muB": {"cell": 1.0, "Ge46": 0.52}, "gap_eV": {"r²SCAN+rVV10": 0.73, "HSE06-D3(BJ)": 1.06}, "dipole_e_Å": -0.02}]}, "structures": {"about": "Positions in Å of the reacting groups and the atoms that hold them, with the vacuum along +z. The minima and saddles are r²SCAN+rVV10's. The slab is periodic in its plane, so two bonded atoms may be printed a cell apart.", "the path's start": "Ge33 2.73 5.49 12.62; Ge38 -0.01 8.32 12.37; Si43 4.09 9.78 13.84; Ge46 1.29 6.98 13.93; Si53 -0.54 6.05 15.15; Ge54 2.27 8.88 15.12; Si55 0.51 10.59 15.08; H78 2.67 8.53 16.56; H81 2.84 10.50 18.20", "the path's end": "Ge33 2.74 5.44 12.57; Ge38 0.02 8.35 12.38; Si43 4.03 9.78 13.93; Ge46 1.29 6.91 13.85; Si53 -0.52 6.05 15.14; Ge54 2.38 9.45 15.70; Si55 0.41 10.75 15.13; H78 2.13 8.05 16.28; H81 2.98 10.26 16.89"}, "run_times": ["search for the step's paths with the learned potential PET-MAD and D3(BJ), 2 runs (81 atoms): 351 to 659 s each on 16 vCPUs (AMD EPYC).", "starts for a second search with the learned potential PET-MAD and D3(BJ), 2 runs (81 atoms): 106 to 150 s each on 8 vCPUs (AMD EPYC, Intel Xeon).", "searches for saddles and their ends with a learned potential, and not DFT, 2 runs (81 atoms): 19 to 49 s each on one shared H100.", "search for the lowest product with the learned potential PET-MAD and D3(BJ) (81 atoms): 218 s on 16 vCPUs (AMD EPYC).", "single points of a molecule or a capped cluster in HSE06-D3(BJ), ωB97M-V, r²SCAN+rVV10, in a triple-zeta basis, in PySCF, 4 runs (25 to 29 atoms): 236 to 1,318 s each on 16 vCPUs (AMD EPYC, Intel Xeon).", "single points of a molecule or a capped cluster in HSE06-D3(BJ), ωB97M-V, r²SCAN+rVV10, in a triple-zeta basis, in PySCF (1 atoms): 7 s on 8 vCPUs (Intel Xeon).", "search for open lines to the bond with the learned potential PET-MAD and D3(BJ) (81 atoms): 186 s on 16 vCPUs (AMD EPYC).", "first guesses at the step's saddles with the learned potential PET-MAD and D3(BJ) (81 atoms): 136 s on 16 vCPUs (Intel Xeon).", "relaxations with a learned potential, and not DFT (81 atoms): 13 s on one shared H100.", "checks of the proposed structures with the learned potential PET-MAD and D3(BJ) (81 atoms): 16 s on 8 vCPUs (AMD EPYC).", "search for an intact product with the learned potential PET-MAD and D3(BJ) (81 atoms): 342 s on 16 vCPUs (AMD EPYC)."]}